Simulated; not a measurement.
{"formula": "MnFeCoGa", "space_group": "F-43m", "property": "orbital make-up of the electronic states", "method": {"name": "r²SCAN, with Löwdin's projections of the states", "program": "our DFT code", "known_error": "In our tests on 61 crystals, our DFT code and VASP agreed within 0.05 eV on a centre and 1 point on a share nine times in ten, but another choice of orbitals often changes a share by 10 to 60% of itself, and typically moves a centre by 0.1 eV, or by 0.3 for an early metal's d and 0.7 for a metal's p."}, "notes": ["Our DFT code projects the states on free atoms' orbitals, made orthogonal by Löwdin's method, and our own script averages over energy, so counts and shares are approximate.", "A shell's centre is the mean energy of the middle 80% of its filled states, over all its element's atoms, and its marks are the means around their 10% and 90% points. Its count includes its share of the bonds, so a formally empty shell has one too.", "Energies are from the Fermi level, and states are counted down to −12 eV, or −17 for Ga 4s and Ga 4p. A shell may have gaps between its marks, so its centre is a mean and needn't be a level. Weight in a distant band can pull a mark far out, and the centre too.", "Densities of states are of both spins, and are converged to about 5%, except beside narrow peaks and in dips. Those at the Fermi level are averaged over about 0.1 eV, so beside a steep edge they take in its tail.", "The rest of the states lies in shells that aren't named, such as most elements' outer s, or in no orbital, as between the atoms. Most metals' empty p shells aren't projected on, so their neighbours' counts and shares take in part of that weight.", "The remaining notes are on the crystal's structure and ground state.", "r²SCAN puts the magnetic metals Cr, Fe and Co too low in energy beside many of their compounds, so one that has been made can seem unstable, most of all where that element is among its competing phases.", "r²SCAN can give a metal moments that are too large, or that the real one lacks, and can choose the wrong order."], "caution": "The crystal's structure or ground state is in some doubt; see the notes after the results.", "values": {"filled_shells": {"Mn 3d": {"electrons_per_atom": 5.7, "centre_eV": -2.61, "lower_mark_eV": -4.5, "upper_mark_eV": -0.8}, "Fe 3d": {"electrons_per_atom": 6.8, "centre_eV": -2.65, "lower_mark_eV": -4.4, "upper_mark_eV": -0.6}, "Co 3d": {"electrons_per_atom": 7.9, "centre_eV": -2.1, "lower_mark_eV": -4.0, "upper_mark_eV": -0.7}, "Ga 4s": {"electrons_per_atom": 1.3, "centre_eV": -7.57, "lower_mark_eV": -9.4, "upper_mark_eV": -2.9}, "Ga 4p": {"electrons_per_atom": 2.9, "centre_eV": -3.71, "lower_mark_eV": -6.3, "upper_mark_eV": -1.0}}, "states_at_the_fermi_level_per_eV_per_atom": 0.44, "mean_states_per_eV_per_atom_in_ranges_from_the_fermi_level": {"−1.5 to 0 eV": 1.13, "−0.3 to 0 eV": 0.6, "0 to 0.3 eV": 0.58, "0 to 1.5 eV": 0.63}, "shares_at_the_fermi_level_percent": {"Fe 3d": 42, "Co 3d": 28, "Mn 3d": 17, "Ga 4p": 7, "the rest": 6}, "states_at_the_fermi_level_per_eV_per_atom_of_its_element": {"Mn 3d": 0.29, "Fe 3d": 0.74, "Co 3d": 0.48, "Ga 4s": 0.008, "Ga 4p": 0.12}}, "structure": {"cell": {"a": 5.79}, "sites": [["Mn", "4a", 0, 0, 0], ["Fe", "4c", 0.25, 0.25, 0.25], ["Co", "4d", 0.75, 0.75, 0.75], ["Ga", "4b", 0.5, 0.5, 0.5]], "relaxed_in": "r²SCAN", "starting_structure": "a calculated one from the Materials Project"}, "ground_state": {"method": "r²SCAN", "program": "our DFT code", "energy_above_hull_meV_per_atom": 161, "magnetic_order": "antiferromagnetic", "kind_of_order_is_decided_in_this_method": false}, "notes_on_the_results": {"notes": ["Within 1.5 eV of the Fermi level the density of states, per eV and atom and averaged over about 0.1 eV, is highest (1.92) at −1.35 eV. It stays above half of that from −1.53 to −0.68 eV, which reaches beyond those 1.5 eV. Within 1.5 eV of the Fermi level it is lowest (0.41) at −0.05 eV.", "The remaining notes are on the crystal's structure and ground state.", "The magnetic order is undecided, since the lowest states are too close to rank with confidence.", "The pattern of the opposed spins is in doubt, since the order that was lowest in rougher runs seems to lack a change of structure by which the ground state gained.", "In its magnetic order, a distortion shifts atoms by up to 0.05 Å, which is averaged out in the structure that is given."]}, "run_times": {"this_property": ["Our DFT code, r²SCAN single point with density of states (8 atoms, 10×10×10 k-mesh, 19×19×19 k-mesh for the density of states, spin-polarised): 69 s on 16 vCPUs (AMD EPYC)."]}}